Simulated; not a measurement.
{"formula": "CoO", "space_group": "R-3m", "property": "lattice thermal conductivity", "of": {"temperature_K": 600}, "method": {"name": "the phonons' Boltzmann equation with three-phonon, four-phonon and isotope scattering but none by spins, and wave-like tunnelling between branches, on forces from r²SCAN+U", "program": "The DFT code, phono3py 4.13 and FourPhonon 1.3, with our own scripts for the force constants", "known_error": "In our test of r²SCAN near 300 K on 7 crystals with such strongly damped phonons, it was typically a factor of 1.4 from the measured value, and mostly too low. None of those was a metal or a magnet, or held hydrogen."}, "notes": ["The conductivity is a mean over directions, for the perfect lattice as it is at 0 K, whether or not that survives to this temperature.", "The force constants were fitted to the forces in 84 randomly displaced supercells, with Born charges found by perturbation theory with PBEsol+U, on the crystal as relaxed in that, with a U of 3.32 eV on Co.", "The forces are those of the antiferromagnetic state that was calculated, at 0 K. Heat that the spins carry is left out, and so is their scattering of phonons. That scattering would lower the lattice's part, above all where the spins are disordered. In our test at 300 K, MnF₂, MnO and MnTe, and NiO and Fe₂O₃ with a U, came out at 0.7 to 1.4 times their measured conductivities, but Cr₂O₃ at 3.4 times.", "The strongest bonds set the cubic forces' share, which says little of a loosely held atom.", "The carriers' medians are weighted by the heat that each mode carries, and that of the free path needn't be the product of the other two. These medians follow whichever modes still carry the heat, so more scattering can raise them.", "Branches are counted from the lowest at each wavevector.", "The phonons' mesh has 9,747 wavevectors, and a listed mode's share of the heat is that of all its equivalent wavevectors together. The modes nearest Γ also stand for the longer waves that the mesh misses, so their shares, and those of the lowest frequencies, depend on the mesh. The four-phonon rates are sampled at random, so the lifetime and share of a mode that is scattered mostly that way can be far off.", "Tunnelling between branches is in the conductivity, and is left out of the shares of the heat and of the medians.", "The heat capacity and the diffusivity too are the vibrations' alone.", "Wavevectors q are in the reciprocal axes of the conventional cell.", "The remaining notes are on the crystal's structure and ground state.", "In our tests on oxides, the gap in r²SCAN with a U missed measured ones by 0.5 eV on average, and was about as often too wide as too narrow.", "r²SCAN+U can choose the wrong magnetic order, or give one to a crystal that really has none.", "With a U, an order of the d orbitals can distort a crystal far more than it really does."], "caution": "Some of these results are doubtful; see the notes after them.", "structure": {"cell": {"a": 3.025, "c": 7.321}, "sites": [["Co", "3a", 0, 0, 0], ["O", "3b", 0, 0, 0.5]], "relaxed_in": "r²SCAN+U (U = 2.3 eV on Co)", "starting_structure": "a measured one from the Crystallography Open Database"}, "values": {"conductivity_W_per_m_K": 9.1, "conductivity_by_axis_W_per_m_K": {"a": 8.0, "b": 8.0, "c": 11}, "isotopically_pure_conductivity_W_per_m_K": 9.1, "conductivity_in_100_nm_grains_W_per_m_K": 6.9, "conductivity_by_axis_within_one_100_nm_grain_W_per_m_K": {"a": 6.3, "b": 6.3, "c": 8.1}, "frequency_below_which_heat_is_carried_in_100_nm_grains_cm-1": {"50%": 152, "90%": 321}, "percent_of_heat_by_the_lowest_three_branches_in_100_nm_grains": 87, "lattice_thermal_diffusivity_mm2_per_s": 2.2, "isochoric_heat_capacity_MJ_per_m3_K": 4.08, "heat_carriers": {"median_free_path_nm": 8.6, "median_speed_km_per_s": 3.4, "median_lifetime_ps": 2.6, "percent_of_heat_capacity_that_carries_half_the_heat": 2.6}, "frequency_below_which_heat_is_carried_cm-1": {"50%": 120, "90%": 285}, "percent_of_heat_by_frequency_cm-1": {"0 to 50": 22, "50 to 100": 20, "100 to 150": 18, "150 to 200": 17, "200 to 250": 8, "250 to 300": 5, "300 to 350": 4, "350 to 400": 3, "over 400": 2}, "percent_of_heat_by_branch": {"1": 31, "2": 25, "3": 34, "4": 5, "5": 4, "6": 1}, "modes_that_carry_the_most_heat": [{"branch": 3, "at": "q = (0, 0, 1/9)", "equivalent_wavevectors": 2, "frequency_cm-1": 34, "speed_km_per_s": 6.7, "lifetime_ps": 130, "percent_of_heat": 4.6}, {"branch": 3, "at": "q = (1/19, 0, 0)", "equivalent_wavevectors": 6, "frequency_cm-1": 45, "speed_km_per_s": 6.7, "lifetime_ps": 29, "percent_of_heat": 3.9}, {"branch": 2, "at": "q = (0, 1/19, 1/9)", "equivalent_wavevectors": 6, "frequency_cm-1": 30, "speed_km_per_s": 3.5, "lifetime_ps": 120, "percent_of_heat": 3.7}, {"branch": 1, "at": "q = (0, 1/19, 1/9)", "equivalent_wavevectors": 6, "frequency_cm-1": 28, "speed_km_per_s": 3.4, "lifetime_ps": 120, "percent_of_heat": 3.4}, {"branch": 3, "at": "q = (1/19, 0, 1/9)", "equivalent_wavevectors": 6, "frequency_cm-1": 58, "speed_km_per_s": 6.8, "lifetime_ps": 18, "percent_of_heat": 2.1}, {"branch": 1, "at": "q = (1/19, 0, 2/9)", "equivalent_wavevectors": 6, "frequency_cm-1": 42, "speed_km_per_s": 3.5, "lifetime_ps": 68, "percent_of_heat": 1.6}, {"branch": 1, "at": "q = (1/19, 0, 0)", "equivalent_wavevectors": 6, "frequency_cm-1": 22, "speed_km_per_s": 3.3, "lifetime_ps": 25, "percent_of_heat": 0.8}, {"branch": 3, "at": "q = (1/19, 1/19, 1/9)", "equivalent_wavevectors": 12, "frequency_cm-1": 85, "speed_km_per_s": 6.5, "lifetime_ps": 4.7, "percent_of_heat": 0.8}], "heat_capacity_weighted_anharmonic_linewidth_percent_of_frequency": 5.9, "cubic_forces_at_classical_thermal_displacements_percent_of_harmonic": 26, "four_phonon_percent_of_heat_carrying_phonons_scattering": 16, "tunnelling_percent_of_conductivity": 4}, "ground_state": {"method": "r²SCAN+U", "program": "dft", "energy_above_hull_meV_per_atom": 0, "magnetic_order": "antiferromagnetic"}, "notes_on_the_results": {"notes": ["The conductivity would be 22% higher without four-phonon scattering, and 2% lower in the relaxation-time approximation.", "Our own correction for the longest sound waves, which phono3py's mesh samples poorly, gives 7% of the conductivity.", "The grains' walls are taken to scatter every phonon. The conductivity in grains includes 0.33 W/(m K) of tunnelling, which was calculated again with the walls' scattering added to the modes' widths. The values by axis within one grain include tunnelling.", "Tunnelling isn't calculated again for the mean values without four-phonon scattering and with one isotope of each element, but is held at 0.33 W/(m K).", "By the fitted force constants, the lowest optical mode at Γ is 308 cm⁻¹, moving the atoms mostly along c, with 79% of its kinetic energy on O and 21% on Co; and the lowest mode of the waves that double the cell, at q = (0, 1/2, 1), is 150 cm⁻¹, with 91% of its kinetic energy on Co. A mode can be low because its atoms are heavy, so these shares needn't show which atom is held most loosely.", "At 600 K its phonons are strongly damped. Heat then also shifts their frequencies, which is left out, and can change the value by a third or more.", "A separate calculation of its harmonic spectrum, by frozen waves, found no imaginary mode at its own wavevectors.", "The remaining notes are on the crystal's structure and ground state.", "The crystal's structure is within 0.1 Å of space group Fm-3m.", "The crystal's relaxation began in space group Fm-3m with 2 atoms in the primitive cell, and didn't keep that symmetry.", "The lowest calculated mixture of competing phases rests on the fitted energy of Co, with which that metal's compounds are usually off by 0.1 eV for each of its atoms, and seldom by over 0.3. Alloys and other metal-rich compounds of Co are left out in r²SCAN+U, and one of them might lower the mixture."]}, "run_times": {"this_property": ["Drawing of randomly displaced supercells: 1 s on 4 vCPUs (AMD EPYC).", "r²SCAN+U single point, 6 runs (32 atoms, spin-polarised): from 18 s (16 k-points) to 30 s (3×3×3 k-mesh) on 16 vCPUs (AMD EPYC), summing to 2.4 min.", "r²SCAN+U single point, 82 runs (spin-polarised): from 14 s (16 atoms, 18 k-points) to 95 s (32 atoms, 12 k-points) on 4 vCPUs (AMD EPYC), summing to 50 min.", "PBEsol+U single point, 5 runs (4 atoms, spin-polarised): from 5 s (256 k-points) to 11 s (1,323 k-points) on 4 vCPUs (AMD EPYC), summing to 35 s.", "PBEsol+U search for the lowest filling of the orbitals, 2 runs (4 atoms, 64 k-points, spin-polarised, light settings): 2 to 8 s each on 4 vCPUs (AMD EPYC).", "PBEsol+U relaxation (4 atoms, 256 k-points, spin-polarised, 5 steps): 11 s on 4 vCPUs (AMD EPYC).", "PBEsol+U single point with band energies, 3 runs (4 atoms, 1,323 k-points, spin-polarised): from 10 s (bands at 17 k-points) to 13 s (bands at 156 k-points) on 4 vCPUs (AMD EPYC), summing to 33 s.", "PBEsol+U DFPT permittivity and Born charges with their ground state (4 atoms, 392 k-points, further k-points of its own for the field's response, spin-polarised): 54 s on 4 vCPUs (AMD EPYC).", "phono3py and FourPhonon, phonon Boltzmann transport with three-phonon scattering and randomly sampled four-phonon processes, after a fit of force constants to given forces (2 atoms, 9,747 three-phonon q-points): 5.2 min on 16 vCPUs (AMD EPYC).", "Together these used 5.5 vCPU-hours."]}}